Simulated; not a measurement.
{"formula": "Zr6Rh7Al16", "space_group": "Fm-3m", "property": "magnetic moments under pressure", "method": {"name": "r²SCAN, from cells of slightly less and more volume with the shape and atoms relaxed, at 0 K", "program": "dft", "known_error": "In our tests of r²SCAN on three strongly magnetic metals, the net moment's fall with pressure was within 12% of the measured one in two of them, but three times too small in YFe₂, and in 29 crystals whose d ln m/d ln V was 1 or more, another meta-GGA found no magnetic order in half, and typically differed by a factor of two in the rest."}, "caution": "Some of these results are doubtful; see the notes after them.", "values": {"log_moment_slope_with_log_volume": null, "hydrostatic_bulk_modulus_GPa": 153}, "structure": {"cell": {"a": 12.273}, "sites": [["Zr", "24e", 0.3102, 0, 0], ["Rh", "4a", 0, 0, 0], ["Rh", "24d", 0, 0.25, 0.25], ["Al", "32f", 0.1195, 0.1195, 0.1195], ["Al", "32f", 0.3355, 0.3355, 0.3355]], "relaxed_in": "r²SCAN", "starting_structure": "a calculated one from the Materials Project"}, "ground_state": {"method": "r²SCAN", "program": "dft", "energy_above_hull_meV_per_atom": 0, "magnetic_order": "ferromagnetic"}, "notes_on_the_results": {"notes": ["With 2% less and more volume (steps of 0.02 in ln V), and the shape and atoms relaxed, in the same magnetic order, the pressure changes by +3.19 and −2.92 GPa, which is a bulk modulus of 153 GPa.", "The integral of the spin density's size, which is 0.09 μB per atom, changes by +3.85% when squeezed and by −7.19% when stretched. Those make no single slope, as where the spin state changes. The squeezed side alone gives a d ln m/d ln V of −1.92 and the stretched side −3.59, and neither counts as a result.", "The remaining notes are on the crystal's structure and ground state.", "DFT often gives a metal weak moments that the real one lacks, so this one's may not be real."]}, "run_times": {"this_property": ["r²SCAN relaxation in a fixed cell, 3 runs (29 atoms, 6×6×6 k-mesh, spin-polarised): from 41 s (3 steps) to 50 s (4 steps) on 16 vCPUs (AMD EPYC), summing to 2.3 min."]}}